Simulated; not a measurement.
{"formula": "MoMn2", "space_group": "P6_3/mmc", "property": "magnetic ground state among collinear orders", "method": {"name": "r²SCAN", "program": "dft", "known_error": "On metals of V to Ni other than oxides and halides in our tests, it told rightly whether a magnet has a net moment or is an antiferromagnet in 82 of 96, made strong magnets' net moments 14% too large on average, and gave moments to 13 of 22 that have no magnetic order. Its competing phases and elements may have used any of our builds. Put on one zero, their energies agreed within 0.13 meV per atom in nine of ten, but about one magnetic run in fifty ended in another state."}, "notes": ["The moments are spins alone, and a site's is that within a sphere whose radius is about 0.4 of its atom's shortest bond.", "A label such as Mn1 counts that element's sites, in the structure's order.", "Plain r²SCAN's moments in the antiferromagnetic metals that we tested were about right where the measured ones are large, but 1 to 2 μB too high where those are about 2 μB or less. Plain r²SCAN also gives moments, small or large, to many metals that have no magnetic order."], "caution": "Some of these results are doubtful; see the notes after them.", "structure": {"cell": {"a": 4.901, "c": 7.805}, "sites": [["Mo", "4f", "1/3", "2/3", 0.0742], ["Mn", "2a", 0, 0, 0], ["Mn", "6h", 0.8269, 0.6538, 0.25]], "relaxed_in": "r²SCAN", "starting_structure": "a calculated one from the Open Quantum Materials Database"}, "values": {"magnetic_order": "antiferromagnetic", "kind_of_order_is_decided_in_this_method": true, "net_moment_μB_per_formula_unit": 0.0, "site_moments_μB": {"Mn1": [2.63, -2.63], "Mn2": [2.87, -2.87, 2.77, -2.77]}, "list_of_orders": [{"order": "the ground state's order (spins opposed in 2/3 of the Mn2–Mn2 pairs at 2.36 Å and all of the Mn1–Mn2 pairs at 2.44 Å)", "energy_meV_per_magnetic_atom": -108}, {"order": "spins opposed in 2/3 of the Mn2–Mn2 pairs at 2.36 Å and 2/3 of the Mn1–Mn2 pairs at 2.44 Å", "energy_meV_per_magnetic_atom": -46}, {"order": "spins opposed in none of the Mn2–Mn2 pairs at 2.36 Å and all of the Mn1–Mn2 pairs at 2.44 Å", "energy_meV_per_magnetic_atom": 0}]}, "ground_state": {"method": "r²SCAN", "program": "dft", "energy_above_hull_meV_per_atom": 99}, "notes_on_the_results": {"notes": ["By their coarse meshes of k-points, the list's energies can be several meV off.", "Spins are opposed in 2/3 of the Mn2–Mn2 pairs at 2.36 Å and in all of the Mn1–Mn2 pairs at 2.44 Å.", "This is the lowest state found from 36 collinear starts. The list's distances and energies, per Mn, are from rougher runs with fewer k-points, on one structure close to the final one. With the two compared states relaxed and with the full k-points, this state lies 94 meV per Mn below the state that parallel spins led to. Some spins of a parallel start turned over by themselves, so there is no relaxed parallel state to compare with. The list leaves out further states, from +80 up.", "By our own fit to the orders' energies, the couplings compete. So a non-collinear order, which this search leaves out, is likely to be lower.", "In its magnetic order, a distortion strains the crystal by up to 0.5% and shifts atoms by up to 0.05 Å, which is averaged out in the structure that is given."]}}